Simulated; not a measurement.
{"formula": "Pd7As", "space_group": "Fm-3m", "property": "orbital make-up of the electronic states", "method": {"name": "r²SCAN, with Löwdin's projections of the states", "program": "our DFT code", "known_error": "In our tests on 61 crystals, our DFT code and VASP agreed within 0.05 eV on a centre and 1 point on a share nine times in ten, but another choice of orbitals often changes a share by 10 to 60% of itself, and typically moves a centre by 0.1 eV, or by 0.3 for an early metal's d and 0.7 for a metal's p."}, "notes": ["Our DFT code projects the states on free atoms' orbitals, made orthogonal by Löwdin's method, and our own script averages over energy, so counts and shares are approximate.", "A shell's centre is the mean energy of the middle 80% of its filled states, over all its element's atoms, and its marks are the means around their 10% and 90% points. Its count includes its share of the bonds, so a formally empty shell has one too.", "Energies are from the Fermi level, and states are counted down to −12 eV, or −17 for As 4s and As 4p. A shell may have gaps between its marks, so its centre is a mean and needn't be a level. Weight in a distant band can pull a mark far out, and the centre too.", "Densities of states are of both spins, and are converged to about 5%, except beside narrow peaks and in dips. Those at the Fermi level are averaged over about 0.1 eV, so beside a steep edge they take in its tail.", "The rest of the states lies in shells that aren't named, such as most elements' outer s, or in no orbital, as between the atoms. Most metals' empty p shells aren't projected on, so their neighbours' counts and shares take in part of that weight."], "caution": "The crystal's structure or ground state is in some doubt; see the notes after the results.", "structure": {"cell": {"a": 7.824}, "sites": [["Pd", "4a", 0, 0, 0], ["Pd", "24d", 0, 0.25, 0.25], ["As", "4b", 0.5, 0.5, 0.5]], "relaxed_in": "r²SCAN", "starting_structure": "a calculated one from the Alexandria database"}, "values": {"filled_shells": {"Pd 4d": {"electrons_per_atom": 9.3, "centre_eV": -2.62, "lower_mark_eV": -4.8, "upper_mark_eV": -0.6}, "As 4s": {"electrons_per_atom": 1.7, "centre_eV": -11.4, "lower_mark_eV": -12.5, "upper_mark_eV": -2.1}, "As 4p": {"electrons_per_atom": 3.1, "centre_eV": -5.08, "lower_mark_eV": -6.3, "upper_mark_eV": -2.5}}, "states_at_the_fermi_level_per_eV_per_atom": 1.27, "mean_states_per_eV_per_atom_in_ranges_from_the_fermi_level": {"−1.5 to 0 eV": 1.48, "−0.3 to 0 eV": 1.58, "0 to 0.3 eV": 0.72, "0 to 1.5 eV": 0.44}, "shares_at_the_fermi_level_percent": {"Pd 4d": 91, "As 4p": 4, "As 4s": 1, "the rest": 4}, "states_at_the_fermi_level_per_eV_per_atom_of_its_element": {"Pd 4d": 1.32, "As 4s": 0.064, "As 4p": 0.45}}, "ground_state": {"method": "r²SCAN", "program": "our DFT code", "energy_above_hull_meV_per_atom": 90, "magnetic_order": "ferromagnetic", "kind_of_order_is_decided_in_this_method": false}, "notes_on_the_results": {"notes": ["Within 1.5 eV of the Fermi level the density of states, per eV and atom and averaged over about 0.1 eV, is highest (1.82) at the lower end of that range. Within 1.5 eV of the Fermi level it is lowest (0.26) at the upper end of that range.", "The remaining notes are on the crystal's structure and ground state.", "The magnetic order is undecided, since the lowest states are too close to rank with confidence. DFT often gives a metal weak moments that the real one lacks, so this one's may not be real."]}, "run_times": {"this_property": ["Our DFT code, r²SCAN single point with density of states (8 atoms, 8×8×8 k-mesh, 15×15×15 k-mesh for the density of states, spin-polarised): 24 s on 16 vCPUs (AMD EPYC)."]}}